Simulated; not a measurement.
{"formula": "Cd2OS", "space_group": "Cm", "property": "Pockels effect", "method": {"name": "r²SCAN perturbation theory for χ⁽²⁾, the Raman tensors, the Born charges and the vibrations at Γ, in a clamped cell at 0 K and at low optical frequency", "program": "The DFT code, with our own scripts for combining those by Veithen, Gonze and Ghosez's formula", "known_error": "The error of these figures isn't known, since our tests against measurement counted no such run."}, "notes": ["The remaining notes are on the crystal's structure and ground state.", "The gap of an oxide of Zn, Cd, In or tetravalent Sn in r²SCAN is often half the real one."], "caution": "Some of these results are doubtful; see the notes after them.", "values": {"largest_r_pm_per_V": null, "largest_n3r_pm_per_V": null, "largest_n3r_over_the_permittivity_along_the_field_pm_per_V": null}, "structure": {"cell": {"a": 12.881, "b": 3.899, "c": 6.564, "beta": 102.65}, "sites": [["Cd", "2a", 0, 0, 0], ["Cd", "2a", 0.2127, 0, 0.697], ["Cd", "2a", 0.4479, 0, 0.4121], ["Cd", "2a", 0.7349, 0, 0.1439], ["O", "2a", 0.1714, 0, 0.003], ["O", "2a", 0.9079, 0, 0.2484], ["S", "2a", 0.4148, 0, 0.7768], ["S", "2a", 0.6493, 0, 0.4601]], "relaxed_in": "r²SCAN", "starting_structure": "a calculated one from the Alexandria database"}, "ground_state": {"method": "r²SCAN", "program": "dft", "energy_above_hull_meV_per_atom": 82, "magnetic_order": "none"}, "notes_on_the_results": {"notes": ["This run failed a check, so its figures are only in these notes, as calculated, and aren't given as values. In r²SCAN the least direct gap is only 0.56 eV, under our limit of 0.7 eV, below which a response of third order depends strongly on the gap, and may not be converged.", "The electrons' response keeps r²SCAN's own gap, which is about 0.6 eV on its k-mesh, though a mesh can miss the band edges. The cell is clamped, as above its acoustic resonances, so the part that a piezoelectric strain adds is left out.", "r in pm/V, with its electrons' and its ions' parts in brackets, and x along a, y along b and z normal to both: r₄₂ = −3.04 (−3.77, +0.73), r₂₃ = −2.76 (−3.72, +0.96), r₁₁ = +1.93 (+1.75, +0.18), r₁₃ = +1.60 (+1.14, +0.46), r₅₃ = −1.34 (−1.73, +0.38), r₃₃ = +1.30 (+0.89, +0.41), and the other independent entries are smaller.", "The largest coefficient for any polarisation of the light and direction of the field is 3.36 pm/V, for light polarised at θ = 55° from z and φ = 78° from x, and a field at θ = 63° from z and φ = 83° from x. The clamped permittivity along that field is 11.3.", "Of that coefficient, taken as positive, the electrons give +4.53 pm/V and the ions −1.17. The ions' largest parts come from the vibrations at 354 cm⁻¹ (−0.48 pm/V, with its kinetic energy 88% on O), 233 cm⁻¹ (−0.26 pm/V, with 78% on S and 20% on Cd) and 133 cm⁻¹ (−0.18 pm/V, with 97% on Cd).", "The electrons' refractive index n at low frequency is 2.461 for light polarised at θ = 75° from z and φ = 180° from x; 2.484 at θ = 15° from z and φ = 0° from x; 2.502 along b (x lies along a, and z is normal to a and b). A field E changes the refractive index n by −n³rE/2.", "The product n³r reaches 52.3 pm/V, for about the same light and field as r.", "The ratio of n³r to the clamped permittivity along the field reaches 4.63 pm/V, for about the same light and field as r.", "The remaining notes are on the crystal's structure and ground state.", "Another structure of this formula, one from Alexandria in space group I-42d, lies 10 meV per atom below the crystal."]}, "run_times": {"this_property": ["r²SCAN DFPT Raman tensors and χ⁽²⁾ with their ground state (8 atoms, 144 k-points, 847-point k-mesh for the density and further k-points of its own for the field's response): 23 min on 16 vCPUs (Intel Xeon).", "r²SCAN DFPT Γ-point phonons, permittivity and Born charges with their ground state (8 atoms, 240 k-points, further k-points of its own for the field's response): 2.5 min on 16 vCPUs (AMD EPYC).", "Together these used 6.9 vCPU-hours."]}}